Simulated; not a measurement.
{"property": "adsorption energy beyond DFT", "adsorbate": "MeNH2", "adsorbate_name": "methylamine", "adsorbate_formula": "CH5N", "surface": "α-quartz SiO₂(0001) with 9.7 geminal silanols per nm²", "series": ["Adsorption of ammonia and the methylamines on α-quartz SiO₂(0001) with 9.7 geminal silanols per nm², changing the number of methyl groups", "Adsorption of ammonia and the primary amines, RNH2, on α-quartz SiO₂(0001) with 9.7 geminal silanols per nm², changing the group R", "Adsorption of MeNH2 on hydroxylated SiO₂, changing its form and face"], "definition": "The energy of the slab with one adsorbate, less those of the relaxed clean slab and the free adsorbate, so that a negative one means binding. It has no zero-point, thermal or spin–orbit term.", "slab": "The slab was cut from the bulk crystal, with five planes of Si. Its lowest layers are held at the bulk's places, and their cut bonds are capped with OH. Its top was annealed with the learned potential PET-MAD-S 1.6, and r²SCAN+rVV10 then chose among several forms. Its cell has 35 Si, 84 O and 28 H, and one adsorbate on one side, which is 0.70 per nm².", "structures": "A value beyond DFT is from single points on r²SCAN+rVV10's lattice and structures, and not at its own minimum. The structure with the adsorbate is the lowest found in which it stays whole, from poses that learned potentials proposed. No atom of it is within bonding distance of the surface. It donates 1 hydrogen bond and accepts 1 hydrogen bond.", "methods": {"RPA": "Exact exchange and the RPA's correlation on PBEsol's orbitals, with PAW, cutoffs of 570 eV for the orbitals and 200 eV for the response, and the DFT code's own corrections for that cutoff and for the mesh. It takes the whole slab, without spin, in a cell 24 Å high, with the Γ point, and the free adsorbate in a box. rSE adds renormalised single excitations.", "CCSD(T)-corrected": "The slab's value in RPA+rSE, plus CCSD(T)'s less RPA+rSE's on the slab's atoms that lie round the adsorbate, which are cut alike from the clean slab. With H on their 10 cut bonds they make a cluster of 4 separate pieces, H8O7Si3, H4O3Si, H4OSi and H2O. CCSD(T) is MP2, extrapolated from triple- and quadruple-zeta sets with half of the counterpoise correction, plus its difference from MP2 in the smaller set, with frozen cores, frozen natural orbitals and a tolerance of 1 meV. The sets are correlation-consistent, with diffuse functions on N and O. The cluster's RPA is extrapolated like its MP2, and its functionals take the larger set.", "the functionals": "Plane-wave PAW DFT, with a dipole correction and Gaussian smearing of 0.01 eV, extrapolated to none. r²SCAN+rVV10 relaxed the slabs at a cutoff of 570 eV with the Γ point. rev-vdW-DF2, RPBE-D3, HSE06-D3 and ωB97M-V are self-consistent single points on those structures, at 510 eV (570 for ωB97M-V). D3 is the dftd3 library's, with zero damping for RPBE and Becke–Johnson damping for HSE06. The free adsorbate is in a box, at Γ. The DFT code's cutoffs are the middle of a smooth edge, and its single points have its search for lower electronic states. The slab's runs have no spin, and that with the adsorbate was tested for a magnetic state."}, "known_errors": {"beyond DFT": "Against 14 measured energies of small molecules on hydroxylated silica, CCSD(T)-corrected erred by 0.43 eV (79%) on average, nearly all by binding too strongly, which missed our marks; r²SCAN+rVV10 erred by 0.51 eV (95%) in the same cases. All but one set a powder against the best site of one patch of glass, which is a hollow or a strained Si. In tests of convergence alone, a finer mesh or a higher response cutoff moved the RPA by 0.01 eV (1%) on average. A larger cluster moved the corrected value by 0.01 eV (1%). It also keeps the difference between RPA+rSE in plane waves and in Gaussians, which was 0.02 eV (2%) on average and 0.09 eV at most.", "the functionals": "Against 14 measured energies of small molecules on hydroxylated silica, r²SCAN+rVV10 failed our check. It missed them by 0.51 eV on average (95% of their mean), mostly binding too strongly, and changes between like cases by 0.30 eV (326%). The other methods' errors in the energies were 83% in rev-vdW-DF2, 78% in RPBE-D3, 101% in HSE06-D3 and 93% in ωB97M-V. All but one of those cases set a powder against the best site of a small patch of glass, which has deep hollows and strained Si. They leave out additions across a Si–O bond, by a rule made after the first results. On quartz, the one crystal, r²SCAN+rVV10's error was 5%. In 76 adsorptions of molecules on silicon and, less often, its oxide and nitride, mostly weak ones, the mean differences from our values corrected to CCSD(T) were 8% (0.05 eV) for r²SCAN+rVV10, 10% for rev-vdW-DF2, 12% for ωB97M-V, 15% for RPBE-D3 and 17% for HSE06-D3. In 70 random cases, two searches that were at least as thorough as this one differed by over 0.05 eV in five (by up to 1.2 eV, or about 50%), and in a sixth only one of them found a minimum with the molecule whole. So a lower structure is missed in a few per cent or more. In 25 cases, 1.3 to 2 times the area moved the energy by 0.02 eV on average (1%), and 0.19 at most. In 27 cases on nine crystalline faces, a slab half as thick again moved it by 0.01 eV on average (1%) and 0.08 at most, but on rutile TiO₂(110) the thickness moved it by up to 0.3 eV (12%)."}, "adsorption_energy_eV": {"CCSD(T)-corrected": -0.61, "RPA+rSE": -0.66, "RPA": -0.53, "r²SCAN+rVV10": -0.74, "rev-vdW-DF2": -0.72, "RPBE-D3": -0.64, "HSE06-D3": -0.72, "ωB97M-V": -0.61}, "agreement": "All the methods agree on the sign.", "by_how_much_each_binds_more_than_that_CCSD(T)_value_percent": {"RPA+rSE": 8, "RPA": -13, "r²SCAN+rVV10": 21, "rev-vdW-DF2": 18, "RPBE-D3": 5, "HSE06-D3": 18, "ωB97M-V": 0}, "parts_of_RPA+rSE_eV": {"without_correlation": 0.25, "RPA_correlation": -0.78, "single_excitations": -0.13}, "the_cluster": {"adsorption_energy_on_it_alone_eV": {"r²SCAN+rVV10": -0.34, "ωB97M-V": -0.22, "Hartree–Fock": 0.34, "MP2": -0.26, "RPA": -0.15, "RPA+rSE": -0.26, "CCSD(T)": -0.22}, "the_slab's_CCSD(T)_value_with_r²SCAN+rVV10_in_place_of_RPA+rSE_eV": -0.62, "whole_counterpoise_correction_of_extrapolated_MP2_eV": 0.014, "largest_T1_diagnostic": 0.012, "structure": {"about": "In Å, with z along the outward normal. The cluster's last 10 H are its caps.", "adsorbate": ["C 0.00 0.00 0.00", "N -0.26 1.44 -0.13", "H -0.73 -0.52 0.63", "H -0.03 -0.45 -0.99", "H 1.00 -0.16 0.41", "H -0.23 1.90 0.77", "H -1.18 1.60 -0.54"], "cluster": ["Si -0.06 -0.04 -4.81", "O 0.98 1.05 -4.25", "O -0.56 -0.90 -3.53", "O -1.48 3.79 -3.54", "O 3.25 2.21 -3.63", "Si -1.80 -1.83 -3.08", "Si -2.79 2.98 -3.07", "Si 2.83 -3.40 -3.07", "Si 1.98 1.41 -3.01", "O -2.77 -0.97 -2.08", "O -3.68 3.98 -2.11", "O 1.89 -2.50 -2.07", "O 1.27 2.38 -1.95", "H -3.72 -1.20 -2.11", "H -4.63 3.78 -2.08", "H 0.94 -2.70 -2.11", "H 0.65 2.02 -1.17", "O -2.29 1.69 -2.25", "O 2.69 0.11 -2.32", "O 1.78 4.93 -2.30", "O -1.05 -3.07 -2.35", "H -2.65 0.78 -2.28", "H 2.27 -0.76 -2.20", "H 1.46 4.00 -2.14", "H -1.45 -3.95 -2.19", "H 0.60 -0.90 -5.83", "H -1.26 0.57 -5.45", "H -1.20 4.30 -4.31", "H 3.47 2.75 -4.40", "H -2.60 -2.16 -4.28", "H -3.60 2.68 -4.28", "H 2.00 -3.74 -4.25", "H 3.97 -2.56 -3.51", "H 3.51 -4.53 -2.40", "H 1.32 5.64 -2.75"]}}, "run_times": ["r²SCAN+rVV10 and ωB97M-V on capped clusters or the free adsorbate, in a quadruple-zeta basis, in the DFT code (42 atoms): 9 s on one H100.", "r²SCAN+rVV10 and ωB97M-V on capped clusters or the free adsorbate, in a quadruple-zeta basis, in the DFT code (7 atoms): 6 s on 16 vCPUs (AMD EPYC).", "MP2 on capped clusters or the adsorbate, in triple- and quadruple-zeta bases, in the DFT code (42 atoms): 91 s on one H100.", "MP2 on capped clusters or the adsorbate, in triple- and quadruple-zeta bases, in the DFT code (7 atoms): 5 s on 16 vCPUs (AMD EPYC).", "the RPA on PBEsol's orbitals, for capped clusters or the adsorbate, in triple- and quadruple-zeta bases, in the DFT code (42 atoms): 90 s on one H100.", "the RPA on PBEsol's orbitals, for capped clusters or the adsorbate, in triple- and quadruple-zeta bases, in the DFT code (7 atoms): 7 s on 16 vCPUs (AMD EPYC).", "CCSD(T) on capped clusters or the free adsorbate, in a triple-zeta basis, in the DFT code (42 atoms): 29 s on one H100.", "CCSD(T) on capped clusters or the free adsorbate, in a triple-zeta basis, in the DFT code (7 atoms): 5 s on 16 vCPUs (Intel Xeon).", "the RPA on PBEsol's orbitals, in the DFT code, 2 runs (147 to 154 atoms): 77 to 78 s each on one H100.", "the RPA on PBEsol's orbitals, for the free adsorbate, in the DFT code (7 atoms): 20 s on one H200."]}